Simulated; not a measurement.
{"formula": "SrTiRuO6", "space_group": "P2", "property": "electronic permittivity and Born charges", "method": {"name": "HSE06 perturbation theory, with the ions held, on the structure from r²SCAN, in its magnetic order", "program": "dft", "known_error": "In our tests of HSE06 on 15 magnetic insulators, beside four in which it gave no value or didn't finish, the electronic permittivity was typically 6% from the measured one, and no crystal's mean error was much over 10%, except in two compounds of Eu, whose values were 20 and 51% too high, but no tested crystal had a moment on a 4d or 5d metal."}, "notes": ["HSE06, or a U, can also open a gap in a crystal that is really a metal, and an insulator's response then doesn't apply to it.", "The indices and the reflectance, at normal incidence, hold well below the gap and above the vibrations, and the polarisability is by Clausius and Mossotti's relation. A single permittivity is a mean over directions, and the single index and the reflectance follow from the mean electronic permittivity. The principal indices are listed lowest first, and the birefringence is their spread.", "Tensors have x along a and y in the plane of a and b, and a Born tensor is that of the atom at its site's listed position, with a row for each direction of the field. An element's sites are numbered in the structure's order.", "The structure's stability wasn't tested in HSE06.", "The remaining notes are on the crystal's structure and ground state.", "Without a U, r²SCAN can turn an insulating oxide or halide with moments into a metal.", "r²SCAN can give a metal moments that are too large, or that the real one lacks, and can choose the wrong order."], "caution": "Some of these results are doubtful; see the notes after them.", "values": {"electronic_permittivity": 7.82, "refractive_index": 2.8, "principal_refractive_indices": [1.968, 2.774, 3.45], "birefringence": 1.482, "reflectance_below_the_gap": 0.224, "electronic_polarisability_Å3_per_formula_unit": 20.3, "electronic_permittivity_tensor": [[7.69, 0, 0.07], [0, 11.9, 0], [0.07, 0, 3.87]], "born_charges_e": [{"site": "Sr1", "mean": 2.23, "tensor": [[2.82, 0, -0.04], [0, 0.19, 0], [0.04, 0, 3.7]]}, {"site": "Sr2", "mean": 3.46, "tensor": [[2.3, 0, -0.23], [0, 4.47, 0], [-0.02, 0, 3.61]]}, {"site": "Ti1", "mean": 6.64, "tensor": [[7.03, 0, 1.33], [0, 11.56, 0], [0.04, 0, 1.32]]}, {"site": "Ti2", "mean": 4.08, "tensor": [[7.33, 0, -0.59], [0, 3.37, 0], [0.1, 0, 1.55]]}, {"site": "Ru1", "mean": 6.47, "tensor": [[7.23, 0, 0.19], [0, 9.39, 0], [-0.15, 0, 2.79]]}, {"site": "Ru2", "mean": 3.95, "tensor": [[3.93, 0, 1.59], [0, 4.04, 0], [0.52, 0, 3.88]]}, {"site": "O1", "mean": -3.54, "tensor": [[-1.53, 0.23, 0.69], [0.25, -7.65, -0.28], [0.62, -0.12, -1.43]]}, {"site": "O2", "mean": -1.99, "tensor": [[-3.57, -1.34, -0.5], [0.53, -1.04, -0.33], [-0.07, 0.68, -1.37]]}, {"site": "O3", "mean": -1.75, "tensor": [[-2.41, 0.76, -1.22], [2.56, -1.38, 0.69], [-0.79, -0.12, -1.46]]}, {"site": "O4", "mean": -2.94, "tensor": [[-3.48, 1.66, -0.18], [2.08, -3.88, -0.84], [0.04, -0.7, -1.47]]}, {"site": "O5", "mean": -2.52, "tensor": [[-3.82, -1.32, -0.19], [-0.57, -2.27, 0.75], [-0.38, 0.48, -1.47]]}, {"site": "O6", "mean": -0.68, "tensor": [[-0.52, 1.01, 0.27], [1.72, -0.29, 0.12], [0.32, 0.39, -1.23]]}]}, "structure": {"cell": {"a": 5.117, "b": 8.967, "c": 5.34, "beta": 90.66}, "sites": [["Sr", "1a", 0, 0, 0], ["Sr", "1c", 0.5, 0.4799, 0], ["Ti", "1b", 0, 0.3413, 0.5], ["Ti", "1d", 0.5, 0.8119, 0.5], ["Ru", "1b", 0, 0.6648, 0.5], ["Ru", "1d", 0.5, 0.1499, 0.5], ["O", "2e", 0.1265, 0.4976, 0.3009], ["O", "2e", 0.1769, 0.8094, 0.3031], ["O", "2e", 0.2158, 0.1872, 0.2936], ["O", "2e", 0.2998, 0.2917, 0.704], ["O", "2e", 0.3159, 0.6785, 0.7043], ["O", "2e", 0.3799, 0.994, 0.6981]], "relaxed_in": "r²SCAN", "starting_structure": "a calculated one from the Alexandria database"}, "ground_state": {"method": "r²SCAN", "program": "dft", "energy_above_hull_meV_per_atom": 72, "magnetic_order": "ferromagnetic", "kind_of_order_is_decided_in_this_method": false}, "notes_on_the_results": {"notes": ["The crystal has no gap in r²SCAN, and a separate run found one of 0.43 eV in HSE06.", "Where the gap without exact exchange is narrow or closed, as it is here, HSE06's electronic permittivity can be far off.", "The remaining notes are on the crystal's structure and ground state.", "The crystal's relaxation began in space group P312 with 9 atoms in the primitive cell, and didn't keep that symmetry.", "The magnetic order is undecided, since the lowest states are too close to rank with confidence.", "The ground state leaves out spin–orbit coupling, which is strong on Ru, and can change or remove the moments, and with them the order and any gap."]}, "run_times": {"this_property": ["HSE06 single point (18 atoms, 36 k-points, spin-polarised): 41 s on 16 vCPUs (AMD EPYC).", "HSE06 DFPT permittivity and Born charges with their ground state (18 atoms, 36 k-points, further k-points of its own for the field's response, spin-polarised): 18 min on 32 vCPUs (Intel Xeon).", "Together these used 9.6 vCPU-hours."]}}